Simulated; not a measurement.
{"formula": "Ba6CuIn2N", "space_group": "C2/m", "property": "magnetic ground state among collinear orders", "method": {"name": "r²SCAN", "program": "dft", "known_error": "On metals with no moment on V to Ni or in an f shell in our tests, it told rightly whether a magnet has a net moment or is an antiferromagnet in 4 of 7, gave moments to 7 of 18 that have no magnetic order, and made weak magnets' moments several times too large. Its competing phases and elements may have used any of our builds. Put on one zero, their energies agreed within 0.13 meV per atom in nine of ten, but about one magnetic run in fifty ended in another state."}, "notes": ["The moments are spins alone, and a site's is that within a sphere whose radius is about 0.4 of its atom's shortest bond."], "caution": "Some of these results are doubtful; see the notes after them.", "structure": {"cell": {"a": 14.14, "b": 8.166, "c": 8.292, "beta": 125.25}, "sites": [["Ba", "4i", 0.2699, 0, 0.1898], ["Ba", "8j", 0.0431, 0.2661, 0.3146], ["Cu", "2a", 0, 0, 0], ["In", "4i", 0.2463, 0, 0.7387], ["N", "2d", 0, 0.5, 0.5]], "relaxed_in": "r²SCAN", "starting_structure": "a calculated one from the Alexandria database"}, "values": {"magnetic_order": "ferromagnetic", "kind_of_order_is_decided_in_this_method": false, "net_moment_μB_per_formula_unit": 1.72, "magnetisation_T": 0.051, "site_moments_μB": {"In": 0.27}, "spin_polarisation_at_fermi_level_percent": -53, "list_of_orders": [{"order": "parallel spins", "energy_meV_per_magnetic_atom": 0}, {"order": "spins opposed in none of the In–In pairs at 5.69 Å and half at 5.73 Å (0.2 μB on In)", "energy_meV_per_magnetic_atom": 6.8}, {"order": "spins opposed in all of the In–In pairs at 5.69 Å and none at 5.73 Å (0.2 μB on In)", "energy_meV_per_magnetic_atom": 8.5}, {"order": "no moments", "energy_meV_per_magnetic_atom": 18.7}]}, "ground_state": {"method": "r²SCAN", "program": "dft", "energy_above_hull_meV_per_atom": 74}, "notes_on_the_results": {"notes": ["By their coarse meshes of k-points, the list's energies can be several meV off.", "The polarisation is averaged over about 0.1 eV, and is negative since it favours the minority spin.", "The crystal's relaxation began in space group P-1 with 10 atoms in the primitive cell, and ended within 0.03 Å of the higher symmetry of space group C2/m.", "The magnetic order is undecided, since the lowest states are too close to rank with confidence. One of them has opposed spins and no net moment, and the values are for another. DFT often gives a metal weak moments that the real one lacks, so this one's may not be real.", "This is the lowest state found from 13 collinear starts. The list's distances and energies, per In, are from rougher runs with fewer k-points, on the structure relaxed from parallel spins. With the two compared states relaxed and with the full k-points, the best other state of short period (spins opposed in all of the pairs at 5.69 Å and none at 5.73 Å) lies 5.1 meV per In higher. An order that turns over less often, as with two layers up and two down, or unevenly, as with one spin in four, lies closer to parallel spins, at +2.9 meV per In with the full k-points, but isn't counted as the best other state."]}}